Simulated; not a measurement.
{"formula": "Ag5(PO4)F2", "space_group": "Amm2", "property": "band gap", "method": {"name": "HSE06, without phonons or spin–orbit coupling, but for the values that name the coupling", "program": "dft", "known_error": "In our tests on 80 compounds of Cu or Ag, HSE06 missed the measured gap by 0.35 eV on average, and was usually too narrow."}, "notes": ["HSE06's band edges were sought on its k-mesh, at points where the ground state's bands lie at or near their edges, and where its own levels pointed to a narrower gap. So a place that symmetry doesn't fix is usually taken from those bands, and is only rough.", "Coordinates of k are in the reciprocal axes of the conventional cell."], "caution": "The crystal's structure or ground state is in some doubt; see the notes after the results.", "values": {"band_gap_eV": 1.49, "gap_type": "indirect", "valence_top_at": "near k = (0.5, 0, 0.6)", "conduction_bottom_at": "Γ", "least_direct_gap_eV": 1.89, "least_direct_gap_at": "Γ", "band_gap_with_spin_orbit_eV": 1.48}, "structure": {"cell": {"a": 6.813, "b": 8.849, "c": 5.519}, "sites": [["Ag", "2a", 0, 0, 0], ["Ag", "8f", 0.2594, 0.1649, 0.3934], ["P", "2b", 0.5, 0, 0.8863], ["O", "4c", 0.3182, 0, 0.0546], ["O", "4e", 0.5, 0.1438, 0.7273], ["F", "4d", 0, 0.1886, 0.6669]], "relaxed_in": "r²SCAN", "starting_structure": "a calculated one, made by putting other elements into a structure from the Materials Project or the Crystallography Open Database and relaxing it with the learned potential PET-OMat"}, "ground_state": {"method": "r²SCAN", "program": "dft", "energy_above_hull_meV_per_atom": 22, "band_gap_eV": 0.38, "magnetic_order": "none"}, "notes_on_the_results": {"notes": ["The gap with spin–orbit coupling is HSE06's, less the 0.01 eV that the coupling takes from the gap in r²SCAN on this structure.", "The remaining notes are on the crystal's structure and ground state.", "The crystal's relaxation moved far from the starting structure."]}, "run_times": {"this_property": ["HSE06 single point with band energies (12 atoms, 90 k-points, bands at 2 k-points): 39 s on 16 vCPUs (AMD EPYC).", "r²SCAN+SOC single point with band energies (12 atoms, 96 k-points, with a search for the band edges over many further k-points): 35 s on 16 vCPUs (AMD EPYC).", "Together these used 20 vCPU-minutes.", "Of these, the runs added for a study of the band edges with spin–orbit coupling (methods run: r²SCAN+SOC) used 9.3 vCPU-minutes.", "A calculation may also rest on runs that weren't added for it."]}}